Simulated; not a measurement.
{"formula": "FeNi2Cu", "space_group": "I4/mmm", "property": "magnetic moments under pressure", "method": {"name": "r²SCAN, from cells of slightly less and more volume with the shape and atoms relaxed, at 0 K", "program": "dft", "known_error": "In our tests of r²SCAN on three strongly magnetic metals, the net moment's fall with pressure was within 12% of the measured one in two of them, but three times too small in YFe₂, and in 29 crystals whose d ln m/d ln V was 1 or more, another meta-GGA found no magnetic order in half, and typically differed by a factor of two in the rest."}, "notes": ["The remaining notes are on the crystal's structure and ground state.", "r²SCAN puts the magnetic metals Cr, Fe and Co too low in energy beside many of their compounds, so one that has been made can seem unstable, most of all where that element is among its competing phases.", "r²SCAN can give a metal moments that are too large, or that the real one lacks, and can choose the wrong order."], "structure": {"cell": {"a": 3.621, "c": 6.747}, "sites": [["Fe", "2a", 0, 0, 0], ["Ni", "4d", 0, 0.5, 0.25], ["Cu", "2b", 0, 0, 0.5]], "relaxed_in": "r²SCAN", "starting_structure": "a calculated one from the Alexandria database"}, "values": {"log_moment_slope_with_log_volume": 0.42, "hydrostatic_bulk_modulus_GPa": 196}, "ground_state": {"method": "r²SCAN", "program": "dft", "energy_above_hull_meV_per_atom": 39, "magnetic_order": "ferromagnetic"}, "notes_on_the_results": {"notes": ["With 2% less and more volume (steps of 0.02 in ln V), and the shape and atoms relaxed, in the same magnetic order, the pressure changes by +4.11 and −3.74 GPa, which is a bulk modulus of 196 GPa. Each 1% of volume changes a by 0.37% and c by 0.26%.", "The integral of the spin density's size, which is 1.25 μB per atom, changes by −0.84% when squeezed and by +0.83% when stretched, so d ln m/d ln V is 0.42. The net moment changes by −0.026 and +0.027 μB per formula unit."]}, "run_times": {"this_property": ["r²SCAN relaxation in a fixed cell, 7 runs (4 atoms, 4,800 k-points, spin-polarised, 1 step): 10 to 16 s each on 16 vCPUs (AMD EPYC), summing to 93 s."]}}